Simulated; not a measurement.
{"step": "AlCl3* → AlCl2* + Cl*", "covered_by": "Cl*, 14 in the cell, or 10.0 a nm²", "face": "Al₃Ti(110)", "about": "Part of a network of reactions for the thermal atomic layer deposition of Al3Ti on itself. The slab was cut from the crystal at rev-vdW-DF2's lattice (a = 3.833, c = 8.610 Å), and is 8.1 Å thick, with its lowest 57% of atoms held and Al outermost. In rev-vdW-DF2 it had the lowest surface energy of 23 endings of 9 low-index faces that aren't polar, each in its smallest cell, at chemical potentials midway between those of the film's equilibria with its two neighbouring solids. In rev-vdW-DF2's tests of this slab with Cl, CO and an adatom, a finer k-mesh than the energies' moved an energy of adsorption by up to 0.03 eV (1.9%), a wider cell (where the site was the same) by 0.007 eV (0.5%), and more held layers by 0.07 eV (4.5%), where the percentages are of those energies' mean size.", "method": "Plane-wave PAW DFT in our DFT code. rev-vdW-DF2 made the structures and vibrations, from starts that learned potentials proposed, and r²SCAN+rVV10, optB88-vdW and RPBE are single points on those structures. optB88-vdW is close kin to rev-vdW-DF2, so their agreement shows little. RPBE has no dispersion, so it binds large fragments too weakly, to the slab and to each other. A star marks what is adsorbed. Energies are electronic, with no zero-point energy unless they say so. PET-MAD ran with D3 dispersion. The slab is Al66Ti18, with its lowest 48 atoms held, in a cell of 1.40 nm² by 25 Å, with a dipole correction. Its k-mesh is 2×2 shifted for structures and 3×3 shifted for energies, which are extrapolated from a Gaussian smearing of 0.2 eV. Each energy had a search for lower electronic states. rev-vdW-DF2's also tested for a magnet, and the other methods have spin only where it found one. In a bond or a structure the slab's atoms are marked (s) and the layer's (l), and z is from the slab's highest atom under the layer alone. Atoms count as bonded within 1.22 times the sum of their covalent radii plus 0.1 Å, and hollows of different stacking aren't told apart. Wavenumbers are with the slab held still, so by the reduced mass the stretch of a bond to one of its atoms is too low, by up to about half where that atom is much the lighter. The layer is held still too, so the stretch of a heavy atom's bond to one of its light atoms can be several times too low. The layer's copies are spectators, and whatever the equation names is added to them. Every structure has that same count, which stay whole on the slab but are arranged anew, and its energy is taken against the layer alone, as its own search arranged it, which needn't be the lowest way. What is added can squeeze the spectators into the rest of a small cell, which can cost more than on a wide face at this coverage. Only a metal atom that is added, bare or in a complex, may bond to spectators, and not if one of its ligands is their like. Any other bond to one counts as another species, and so as another step. Whether such a layer would form, or last at a process's temperature, isn't tested here. Each reactant and product is at its lowest found, in a cell of its own with the whole layer. But AlCl3* was sought by landing the free molecule, so a lower form may lie behind a barrier. A path may pass through such a form, and the values still count from the given one.", "the_layer_alone_in_rev-vdW-DF2": {"copies_by_their_bonds": {"Cl to 2 Al": 10, "Cl to 2 Al and 1 Ti": 4}, "it_rebuilds_the_face": "It moves atoms of the slab by up to about 1.5 Å."}, "search": "The learned potential PET-MAD began 36 scans and 80 guesses with the bonds half made, tried tops in 64 further arrangements of the spectators, and refined the lowest. DFT tried 1 of its lowest paths, and a lower one may exist. Moves between sites, of the spectators too, are taken to be faster than the step.", "known_errors": ["Against 15 barriers of small molecules on Ru, Rh, Ir and NiAl, derived from measurements (three are those of functionals that match molecular beams, one of them RPBE), the mean absolute error was 0.41 eV (46% of the mean size) in rev-vdW-DF2, 0.50 (55%) in r²SCAN+rVV10, 0.35 (39%) in optB88-vdW and 0.16 (18%) in RPBE. On average rev-vdW-DF2 put the 7 from the gas 0.56 eV (77%) too low, the 5 splittings on the surface 0.29 eV (31%) too low and the 3 recombinations 0.28 eV (22%) too high. In rev-vdW-DF2, 29 differences between them of over 0.2 eV (0.87 on average) were 58% off, and 86% had the right sign. So rev-vdW-DF2 missed our pass mark (0.2 eV and 25%, with differences under 50% off and 85% right in sign). RPBE met it. Trends between faces are barely tested. No measured case had a halogen, a precursor or a large ligand, or was on Mo or a silicide.", "In all 26 whole reactions that were checked against tabulated enthalpies (of metal halides, carbonyls and RuO₄), all four methods put the way from the gaseous precursor to the film too far uphill, by a mean 1.6 to 1.9 eV a molecule (47% to 57% of the mean size). Their spread doesn't show this error, and how it's shared among the steps is unknown.", "That check is of clean faces. Among spectators only two values were checked, water's binding among O on Ru and CO's barrier to burning among O on Rh (with 0.44 of a layer, against the measured 0.5), and the mean absolute error was 0.18 eV (20% of the mean size) in rev-vdW-DF2, 0.33 (37%) in r²SCAN+rVV10, 0.18 (21%) in optB88-vdW and 0.27 (30%) in RPBE. These are too few for a pass.", "A lower arrangement may exist. A fragment that is no step's reactant has seldom had such a start.", "Of 161 random states and tops on covered faces, a search twice as long from another seed found one lower by over 0.1 eV for 29 (18%), by 1.12 eV at most, and only a higher one for 25. It found one for 1 of the 2 that had none.", "In 14 random cases with no spin in the narrower cells, VASP's r²SCAN+rVV10 gave the saddles' heights over their two ends within 0.008 eV of this program's on average (1.0% of their mean size), and 0.04 eV at worst."], "outcome": "On the lowest proposed path DFT couldn't converge this step's saddle, so the barrier is only an estimate, which may be too high or too low. The top is no stationary point: DFT relaxed it with its reacting coordinates held where PET-MAD's path was highest, and with springs on any other bond within the adsorbate that was about to part. Its distances from the slab were held too, as a first relaxation slid away from that point or was otherwise unsound. ", "top_above_the_free_molecule_eV": {"clean": {"rev-vdW-DF2": -1.82, "r²SCAN+rVV10": -1.86, "optB88-vdW": -1.79, "RPBE": -0.97}}, "in_rev-vdW-DF2": {"apart": {}, "at_the_top": {"bonds_to_the_slab_Å": {"Al1–Al(s)": [2.61, 2.84, 3.15], "Al1–Ti(s)": [2.73], "Cl3–Al(s)": [2.3, 2.42, 2.63], "Cl4–Al(s)": [2.52]}, "own_bonds_Å": {"Al1–Cl2": 2.11, "Al1–Cl4": 2.25}, "bader_charge_e": -1.41, "bader_charges_e": {"Al1": 1.05, "Cl2": -0.76, "Cl3": -0.89, "Cl4": -0.82}, "work_function_eV": {"the_layer_alone": 5.12, "with_it": 5.74}, "wavenumbers_cm-1": "85 90 108 116 126 139 183 211 231 266 368 511", "to_the_nearest_spectators_Å": ["Al1–Cl(l) 2.95", "Cl3–Cl(l) 2.97", "Cl4–Cl(l) 3.03"], "structure_Å": "Al1 0.00 0.00 0.62; Cl2 1.12 -0.04 2.41; Cl3 -2.13 3.40 1.58; Cl4 -2.07 -0.27 1.46; Ti(s) -0.49 0.47 -2.03; Al(s) -1.91 -1.72 -0.60; Al(s) 0.87 2.65 -0.86; Al(s) 0.78 -1.91 -0.97; Al(s) -2.15 5.38 0.43; Al(s) -4.52 3.49 0.48; Al(s) -1.92 2.61 -0.70; Cl(l) -0.47 -2.90 0.91; Cl(l) -0.12 5.58 1.73; Cl(l) -4.49 0.04 -0.35"}}, "notes": ["AlCl3* has no energy on this layer, as no calculation of it there had given one."], "notes_on_the_results": {"doubts": ["The top, with the layer, moves an atom of the slab by about 2.06 Å, so it doesn't simply lie on the face as that was cut."]}, "run_times": ["a search for a fragment's layers with the learned potential PET-MAD (108 atoms): 3,457 s on 16 vCPUs (AMD EPYC).", "anneals by molecular dynamics, and relaxations with a learned potential, and not DFT (98 atoms): 117 s on one shared H100.", "relaxations with a learned potential, and not DFT (98 atoms): 2 s on one shared H100.", "rev-vdW-DF2 relaxation of a slab in our DFT code, 3 runs (98 atoms): 88 to 151 s each on 16 vCPUs (AMD EPYC).", "rev-vdW-DF2 single point on a slab in our DFT code, with a search for lower electronic states, 3 runs (98 to 102 atoms): 66 to 360 s each on 16 vCPUs (AMD EPYC, Intel Xeon).", "a search for a fragment's poses with the learned potential PET-MAD (88 atoms): 512 s on 16 vCPUs (AMD EPYC).", "a search for a step's saddles with the learned potential PET-MAD, 2 runs (88 to 102 atoms): 529 to 2,327 s each on 16 vCPUs (AMD EPYC, Intel Xeon).", "a search for a fragment's poses among spectators with the learned potential PET-MAD (102 atoms): 945 s on 16 vCPUs (Intel Xeon).", "rev-vdW-DF2 search for a saddle and its ends in our DFT code, with the learned potential PET-MAD choosing the steps (102 atoms): 1,506 s on 16 vCPUs (Intel Xeon).", "r²SCAN+rVV10 single point on a slab in our DFT code, with a search for lower electronic states, 2 runs (98 to 102 atoms): 144 to 174 s each on 16 vCPUs (AMD EPYC).", "optB88-vdW single point on a slab in our DFT code, with a search for lower electronic states, 2 runs (98 to 102 atoms): 58 to 107 s each on 16 vCPUs (AMD EPYC, Intel Xeon).", "RPBE single point on a slab in our DFT code, with a search for lower electronic states, 2 runs (98 to 102 atoms): 34 to 48 s each on 16 vCPUs (AMD EPYC, Intel Xeon).", "rev-vdW-DF2 relaxation of a held top in our DFT code, with the learned potential PET-MAD choosing the steps (102 atoms): 94 s on 16 vCPUs (AMD EPYC).", "rev-vdW-DF2 force constants of an adsorbate by finite differences in our DFT code (102 atoms): 269 s on 16 vCPUs (AMD EPYC)."]}